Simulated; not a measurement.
{"formula": "Sc2SbTe", "space_group": "R-3m", "property": "relaxed structure and formation energy", "method": {"name": "r²SCAN+rVV10", "program": "dft", "known_error": "On compounds with a large volume per atom in our tests, it missed measured formation enthalpies by 0.06 eV per atom and volumes by 1.7% on average. Its competing phases and elements may have used any of our builds. Put on one zero, their energies agreed within 0.13 meV per atom in nine of ten, but about one magnetic run in fifty ended in another state."}, "notes": ["A learned potential took the relaxation's first steps, and DFT finished it. No distortion of lower symmetry was looked for, except any that an order of spins or orbitals brings, so the crystal may be unstable against one.", "The values with spin–orbit coupling rest on a further run, with no atom moved. All the others leave it out.", "The hull is built from a list of measured and predicted phases of these elements, in the same method. Most of those were relaxed by a learned potential and then loosely by DFT, which in a few left the potential's cell as it was.", "In our tests the cohesive energies of 22 transition metals missed by 0.4 eV per atom on average, and a compound carries its elements' errors in proportion.", "The states at the Fermi level are averaged over about 0.1 eV.", "The formation energy is relative to hcp Sc (ferromagnetic in r²SCAN+rVV10, unlike the real metal; the moments lower that metal by about 40 meV per Sc atom), rhombohedral Sb and trigonal Te."], "values": {"formation_energy_eV_per_atom": -1.252, "energy_above_hull_meV_per_atom": 34, "cohesive_energy_eV_per_atom": 4.68, "band_gap_eV": 0.0, "states_at_fermi_level_per_eV_per_atom": 0.52, "unenhanced_sommerfeld_coefficient_mJ_per_K2_per_mol_of_atoms": 1.22, "density_g_per_cm3": 5.59, "volume_Å3_per_atom": 25.22, "magnetic_order": "none", "formation_energy_with_spin_orbit_eV_per_atom": -1.248, "band_gap_with_spin_orbit_eV": 0.0, "states_at_fermi_level_with_spin_orbit_per_eV_per_atom": 0.52, "dimensions_of_bonding": 3, "is_polar": false, "nearest_neighbours_Å": {"Sc–Sb": 2.88, "Sc–Te": 2.98}, "neighbours": {"Sc": "3 Sb at 2.88 Å and 3 Te at 2.98 Å", "Sb": "6 Sc at 2.88 Å [octahedron]", "Te": "6 Sc at 2.98 Å [TeSc₆ octahedron]"}, "lowest_mixture_of_other_formulas": [{"formula": "Sc3Sb2Te", "space_group": "P6_3/mmc", "share_of_atoms": 0.75, "formation_energy_eV_per_atom": -1.24, "structure_is_by_analogy": true}, {"formula": "ScTe", "space_group": "P6_3/mmc", "share_of_atoms": 0.25, "formation_energy_eV_per_atom": -1.363, "structure_is_from": "the Materials Project"}], "energy_above_that_mixture_meV_per_atom": 19}, "structure": {"cell": {"a": 4.142, "c": 20.368}, "sites": [["Sc", "6c", 0, 0, 0.2542], ["Sb", "3a", 0, 0, 0], ["Te", "3b", 0, 0, 0.5]], "relaxed_in": "r²SCAN+rVV10", "before_relaxation": {"source": "a calculated one from the Alexandria database", "space_group": "R-3m", "cell": {"a": 4.163, "c": 20.491}, "sites": [["Sc", "6c", 0, 0, 0.254], ["Sb", "3a", 0, 0, 0], ["Te", "3b", 0, 0, 0.5]]}}, "notes_on_the_results": {"notes": ["Through its 3 Te, Sc shares edges with 3 Sc, and corners with 9 Sc (Sc–Te–Sc 88 to 180°). That count leaves out Sb.", "The crystal lies 34 meV per atom above another structure of this formula, one built by analogy with a form of Sc₂CTe, in space group P6_3/mmc. That structure has a formation energy of −1.286 eV per atom and 25.3 Å³ per atom, and is listed with 8 atoms in its primitive cell. On its own mesh of k-points, that structure's gap is zero in r²SCAN+rVV10.", "The relaxed crystal is itself among the listed phases, one from Alexandria.", "No lower state came from starting with parallel spins."]}, "run_times": {"relaxation_and_ground_state": ["The learned potential PET-MAD, first guess at the structure, which DFT may not use (4 atoms): 14 s on 4 vCPUs (AMD EPYC).", "r²SCAN+rVV10 single point, 4 runs (4 atoms): from 7 s (392 k-points, light settings) to 13 s (392 k-points, spin-polarised, light settings) on 4 vCPUs (AMD EPYC), summing to 37 s.", "r²SCAN+rVV10 relaxation (4 atoms, 392 k-points, 5 steps): 13 s on 4 vCPUs (AMD EPYC).", "r²SCAN+rVV10 relaxation (4 atoms, 2,048 k-points, 4 steps): 11 s on 16 vCPUs (AMD EPYC).", "r²SCAN+rVV10 single point with band energies (4 atoms, 500 k-points, bands at 213 k-points): 14 s on 4 vCPUs (AMD EPYC).", "r²SCAN+rVV10 single point with density of states (4 atoms, 1,372 k-points): 18 s on 4 vCPUs (AMD EPYC).", "r²SCAN+rVV10+SOC single point with density of states (4 atoms, 1,372 k-points): 16 s on 16 vCPUs (AMD EPYC).", "Together these used 14 vCPU-minutes."]}}